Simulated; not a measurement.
{"material": "amorphous Al₀.₉Mg₀.₁O₁.₄₅ on SiGe", "family": "amorphous insulators on silicon, germanium and other cubic channels", "design": {"channel": "SiGe", "host": "Al", "guest": "Mg", "share": 0.1, "nitrogen": 0}, "what": "one periodic stack of amorphous Al₀.₉Mg₀.₁O₁.₄₅ and SiGe(001), with two interfaces", "formula": "Al54Mg6Ge44O103Si44", "method": "A stack is periodic, with two abrupt interfaces on SiGe(001), and has no native oxide, interlayer, hydrogen or fixed charge. The insulator has just enough extra anions to take the electrons of the faces' cut bonds. The channel is an unstrained, ordered cell of eight atoms, and not a random alloy. The insulator was melted and quenched between the faces by the learned potential PET-MAD, with every mass set to 25 u, under restraints that keep the channel whole, its back bonds free of anions, the anions apart and the film unpolarised. Then r²SCAN relaxed it for up to about eight steps at one k-point, with the channel's inner planes held, and lined up the two sides by the potentials at their atoms. The insulator's edges are medians over 6 cells of the glass alone, which PET-MAD quenched and r²SCAN relaxed. They are from PBE0 with 1/ε∞ of exact exchange, in one snapshot of PET-MAD's zero-point and 300 K vibrations. The channel's edges are HSE06's at r²SCAN's lattice, with the valence edge raised as spin–orbit coupling raises r²SCAN's. The code is our DFT code, but for the channel's lattice and spin–orbit shift and the glass's ε∞, which are VASP's.", "check_against_measurements": {"summary": "This method failed its check, against internal photoemission from one group on 12 channels and photoemission from seven groups on silicon. Between channels, a change in the insulator's conduction edge over the channel's valence edge was 0.68 eV off (root mean square), where 0.5 was allowed and predicting no change gives 0.70. A change of insulator was 0.69 eV off for electrons, against 0.64, and 0.87 for holes, against 0.92. Without silica, both were about twice as far off as predicting no change. Against internal photoemission, the conduction edges of insulators other than silica lay 0.5 eV too low on silicon, on average, and 0.5 eV too high on germanium. Barriers for holes were 0.7 eV too high on average, and Al₂O₃'s and HfO₂'s on silicon 0.9 to 2.3 eV too high. Nine of the alloy channels weren't compared, SiGe among them. The channel's gap, which the barrier for electrons subtracts, is unchecked, as are the density, the permittivity and the bonds.", "properties": {}}, "caveats": ["The potential feels no long-range field, and it sets where the ions near the interface end up, and so the interface's dipole. Melting eight pairs again in r²SCAN moved their mean barriers by up to 0.7 eV, and the standard errors leave that out.", "A stack has a gap if r²SCAN gives it over 0.3 eV at its one k-point. The others are averaged in, and the mean is unsound if they are the majority.", "By our own rule, a cell is partly crystallised if its cations' strongest Bragg peak is over half a perfect crystal's. Glassy ones have 0.15 to 0.4 of it, and some lie between.", "The hybrid's gaps of these glasses can miss those of real films by about 2 eV either way. Silica's is 9.9 eV against a measured 8.9 (Afanas'ev and Stesmans, 2000)."], "this_stack": {"electron_barrier_ev": 1.351, "hole_barrier_ev": 4.851, "r2scan_gap_at_one_k_point_ev": 0.597}, "mean_of_all_stacks": {"electron_barrier_ev": 1.833, "hole_barrier_ev": 4.37, "percent_with_a_gap": 100.0}, "partly_crystallised": false, "strongest_bragg_peak_of_the_cations": 0.303, "mean_atom_of_the_channel_faces": {"bonds_to_insulator_anions": 2.0, "bonds_to_insulator_cations": 0.0, "bonds_along_the_face": 0.0, "share_with_under_four_bonds": 0.0}, "largest_force_left_ev_angstrom": 0.065, "quench_ps": 14.4, "structure_from_learned_potential": {"lattice_angstrom": [[11.106, 0.0, 0.0], [0.0, 11.106, 0.0], [0.0, 0.0, 31.47]], "sites_fractional": [["Si", 0.0182, 0.0162, 0.4424], ["Ge", 0.2356, 0.2246, 0.4492], ["Si", 0.0378, 0.5236, 0.4551], ["Ge", 0.231, 0.7505, 0.4413], ["Si", 0.5328, 0.0177, 0.4426], ["Ge", 0.7277, 0.234, 0.4363], ["Si", 0.5144, 0.5153, 0.4451], ["Ge", 0.7188, 0.7377, 0.445], ["Si", 0.1238, 0.3771, 0.4051], ["Ge", 0.3828, 0.1228, 0.4011], ["Si", 0.1137, 0.8778, 0.3958], ["Ge", 0.3807, 0.6301, 0.4006], ["Si", 0.6145, 0.3807, 0.3968], ["Ge", 0.8807, 0.1231, 0.3973], ["Si", 0.6211, 0.8773, 0.3956], ["Ge", 0.8825, 0.6191, 0.4067], ["Si", 0.0056, 0.2543, 0.3557], ["Ge", 0.2489, 0.0018, 0.3546], ["Si", 0.9959, 0.7454, 0.355], ["Ge", 0.2484, 0.5005, 0.3569], ["Si", 0.4985, 0.2504, 0.3538], ["Ge", 0.751, 0.0003, 0.3528], ["Si", 0.501, 0.7499, 0.3533], ["Ge", 0.7511, 0.5031, 0.3559], ["Si", 0.1223, 0.125, 0.3088], ["Ge", 0.3778, 0.375, 0.3088], ["Si", 0.1223, 0.625, 0.3088], ["Ge", 0.3778, 0.875, 0.3088], ["Si", 0.6223, 0.125, 0.3088], ["Ge", 0.8778, 0.375, 0.3088], ["Si", 0.6223, 0.625, 0.3088], ["Ge", 0.8778, 0.875, 0.3088], ["Si", 0.0027, 0.0, 0.2647], ["Ge", 0.2472, 0.25, 0.2647], ["Si", 0.0027, 0.5, 0.2647], ["Ge", 0.2472, 0.75, 0.2647], ["Si", 0.5027, 0.0, 0.2647], ["Ge", 0.7472, 0.25, 0.2647], ["Si", 0.5027, 0.5, 0.2647], ["Ge", 0.7472, 0.75, 0.2647], ["Si", 0.1223, 0.375, 0.2206], ["Ge", 0.3778, 0.125, 0.2206], ["Si", 0.1223, 0.875, 0.2206], ["Ge", 0.3778, 0.625, 0.2206], ["Si", 0.6223, 0.375, 0.2206], ["Ge", 0.8778, 0.125, 0.2206], ["Si", 0.6223, 0.875, 0.2206], ["Ge", 0.8778, 0.625, 0.2206], ["Si", 0.0027, 0.25, 0.1765], ["Ge", 0.2472, 0.0, 0.1765], ["Si", 0.0027, 0.75, 0.1765], ["Ge", 0.2472, 0.5, 0.1765], ["Si", 0.5027, 0.25, 0.1765], ["Ge", 0.7472, 0.0, 0.1765], ["Si", 0.5027, 0.75, 0.1765], ["Ge", 0.7472, 0.5, 0.1765], ["Si", 0.1223, 0.125, 0.1323], ["Ge", 0.3778, 0.375, 0.1323], ["Si", 0.1223, 0.625, 0.1323], ["Ge", 0.3778, 0.875, 0.1323], ["Si", 0.6223, 0.125, 0.1323], ["Ge", 0.8778, 0.375, 0.1323], ["Si", 0.6223, 0.625, 0.1323], ["Ge", 0.8778, 0.875, 0.1323], ["Si", 0.0068, 0.0047, 0.0899], ["Ge", 0.2471, 0.2503, 0.087], ["Si", 0.0046, 0.503, 0.0873], ["Ge", 0.2515, 0.7495, 0.0872], ["Si", 0.5087, 0.0006, 0.089], ["Ge", 0.7463, 0.2501, 0.0865], ["Si", 0.5075, 0.503, 0.0874], ["Ge", 0.7452, 0.7454, 0.0902], ["Si", 0.1303, 0.3847, 0.0423], ["Ge", 0.3967, 0.1381, 0.0462], ["Si", 0.1393, 0.8964, 0.0465], ["Ge", 0.3931, 0.6338, 0.043], ["Si", 0.6292, 0.3847, 0.0413], ["Ge", 0.8942, 0.135, 0.0456], ["Si", 0.636, 0.8781, 0.0469], ["Ge", 0.879, 0.6341, 0.045], ["Si", 0.9932, 0.2759, 0.0002], ["Ge", 0.2854, 0.0117, 0.9968], ["Si", 0.0118, 0.7697, 0.0117], ["Ge", 0.2876, 0.4859, 0.9991], ["Si", 0.4963, 0.2734, 0.9998], ["Ge", 0.8078, 0.9668, 0.007], ["Si", 0.4903, 0.7898, 0.0025], ["Ge", 0.7811, 0.4884, 0.9954], ["O", 0.0998, 0.3938, 0.586], ["O", 0.8495, 0.5484, 0.6967], ["O", 0.1757, 0.7912, 0.8397], ["O", 0.3279, 0.1561, 0.8455], ["O", 0.3229, 0.8327, 0.6167], ["O", 0.9636, 0.9699, 0.487], ["Al", 0.441, 0.5666, 0.725], ["Al", 0.2955, 0.1437, 0.5485], ["Mg", 0.5993, 0.6691, 0.5308], ["O", 0.2582, 0.5978, 0.7788], ["O", 0.8378, 0.6168, 0.8572], ["Al", 0.757, 0.8701, 0.5459], ["O", 0.398, 0.8301, 0.7984], ["O", 0.5938, 0.133, 0.6323], ["O", 0.3525, 0.6831, 0.7002], ["O", 0.8901, 0.3712, 0.9853], ["O", 0.4232, 0.2612, 0.5619], ["Mg", 0.0424, 0.2174, 0.5909], ["Al", 0.2537, 0.3878, 0.6974], ["O", 0.0322, 0.0912, 0.7248], ["O", 0.1539, 0.7898, 0.9242], ["Al", 0.9268, 0.9478, 0.625], ["O", 0.509, 0.9823, 0.9238], ["O", 0.738, 0.5303, 0.6252], ["O", 0.7294, 0.7297, 0.5726], ["Mg", 0.4602, 0.0178, 0.7287], ["O", 0.0571, 0.2008, 0.9633], ["Al", 0.7035, 0.6946, 0.8503], ["O", 0.3818, 0.3568, 0.9861], ["O", 0.3352, 0.988, 0.5515], ["Al", 0.5811, 0.4891, 0.8055], ["O", 0.4448, 0.1966, 0.695], ["O", 0.9697, 0.6157, 0.5906], ["O", 0.0216, 0.1883, 0.8068], ["Mg", 0.051, 0.9259, 0.8371], ["O", 0.0648, 0.6905, 0.6841], ["Al", 0.6356, 0.479, 0.9026], ["O", 0.27, 0.4873, 0.8607], ["O", 0.6055, 0.5701, 0.854], ["Al", 0.0648, 0.718, 0.6256], ["Al", 0.6672, 0.0932, 0.7781], ["Al", 0.8122, 0.2772, 0.5326], ["Al", 0.254, 0.7496, 0.7942], ["O", 0.9942, 0.0967, 0.6366], ["O", 0.1321, 0.0769, 0.561], ["O", 0.2788, 0.0911, 0.9402], ["O", 0.0184, 0.4484, 0.8303], ["Al", 0.4694, 0.4952, 0.6376], ["O", 0.608, 0.6185, 0.4662], ["Al", 0.8947, 0.5782, 0.9068], ["Al", 0.5423, 0.7712, 0.7774], ["Al", 0.4668, 0.2186, 0.8237], ["O", 0.0987, 0.6611, 0.9958], ["O", 0.744, 0.9946, 0.9587], ["Al", 0.2283, 0.961, 0.5979], ["Al", 0.3479, 0.6857, 0.5838], ["O", 0.1983, 0.6367, 0.6061], ["O", 0.8445, 0.4165, 0.561], ["O", 0.7115, 0.3566, 0.8835], ["O", 0.5119, 0.1884, 0.8803], ["Al", 0.6365, 0.9818, 0.6177], ["O", 0.8, 0.8359, 0.7197], ["O", 0.7215, 0.4478, 0.7838], ["O", 0.7268, 0.802, 0.4964], ["O", 0.9353, 0.3884, 0.7535], ["O", 0.5804, 0.496, 0.5513], ["O", 0.3467, 0.5074, 0.5675], ["Al", 0.5179, 0.8219, 0.912], ["O", 0.5596, 0.8621, 0.7339], ["Al", 0.7801, 0.3293, 0.7529], ["O", 0.4359, 0.7439, 0.5419], ["O", 0.5539, 0.885, 0.6553], ["O", 0.8913, 0.7628, 0.6451], ["Al", 0.7071, 0.4795, 0.6774], ["Al", 0.9054, 0.711, 0.7032], ["O", 0.8945, 0.9367, 0.5682], ["Al", 0.8316, 0.8289, 0.7752], ["O", 0.3472, 0.9455, 0.8712], ["O", 0.2697, 0.2366, 0.5038], ["Mg", 0.8871, 0.5504, 0.8005], ["O", 0.6293, 0.2193, 0.8111], ["O", 0.7866, 0.306, 0.4806], ["O", 0.0726, 0.0023, 0.8992], ["O", 0.1373, 0.2557, 0.8789], ["O", 0.4578, 0.6484, 0.6244], ["O", 0.726, 0.9731, 0.8077], ["O", 0.0857, 0.8779, 0.617], ["O", 0.5544, 0.5271, 0.6878], ["O", 0.6809, 0.271, 0.5646], ["Al", 0.1282, 0.1388, 0.9195], ["O", 0.47, 0.0739, 0.7898], ["Al", 0.0414, 0.3411, 0.7918], ["Al", 0.3113, 0.1338, 0.6728], ["Al", 0.3509, 0.9884, 0.8161], ["O", 0.6387, 0.0729, 0.72], ["O", 0.7608, 0.5331, 0.938], ["Al", 0.3654, 0.5552, 0.9029], ["O", 0.1775, 0.7957, 0.749], ["O", 0.6453, 0.9655, 0.5647], ["O", 0.134, 0.4903, 0.7114], ["O", 0.7218, 0.0881, 0.887], ["O", 0.6285, 0.1195, 0.4586], ["O", 0.3905, 0.7207, 0.8952], ["Al", 0.5522, 0.2364, 0.5926], ["Al", 0.8231, 0.6605, 0.6078], ["O", 0.8954, 0.8824, 0.8734], ["O", 0.4554, 0.3839, 0.8121], ["O", 0.9477, 0.9414, 0.7862], ["O", 0.8084, 0.1755, 0.7646], ["Al", 0.1892, 0.6578, 0.7198], ["O", 0.9173, 0.6918, 0.7629], ["Al", 0.6647, 0.2223, 0.8661], ["O", 0.4828, 0.9421, 0.4815], ["O", 0.5562, 0.7491, 0.9595], ["Al", 0.9873, 0.4841, 0.5579], ["O", 0.7703, 0.9672, 0.6493], ["O", 0.196, 0.2418, 0.6872], ["Al", 0.7552, 0.9471, 0.8628], ["O", 0.9428, 0.8781, 0.9809], ["O", 0.2854, 0.1026, 0.6195], ["Al", 0.225, 0.479, 0.6013], ["O", 0.1967, 0.0245, 0.8014], ["O", 0.2547, 0.8241, 0.4894], ["Al", 0.4443, 0.4163, 0.536], ["Al", 0.9887, 0.0365, 0.5362], ["Al", 0.0389, 0.1841, 0.6801], ["O", 0.1344, 0.6309, 0.4587], ["O", 0.3785, 0.88, 0.9903], ["Al", 0.6926, 0.4296, 0.5823], ["Al", 0.9934, 0.8625, 0.9199], ["Al", 0.5986, 0.201, 0.6843], ["O", 0.5666, 0.3728, 0.6248], ["O", 0.6499, 0.8228, 0.8787], ["O", 0.4446, 0.4408, 0.4816], ["O", 0.4928, 0.4875, 0.9217], ["O", 0.9695, 0.3224, 0.6716], ["O", 0.926, 0.1799, 0.5462], ["Al", 0.1796, 0.1805, 0.8254], ["O", 0.3164, 0.4391, 0.648], ["O", 0.255, 0.5511, 0.946], ["Al", 0.3066, 0.4506, 0.7974], ["O", 0.5143, 0.6094, 0.7727], ["O", 0.3001, 0.0053, 0.7054], ["O", 0.3581, 0.4344, 0.7366], ["Al", 0.4255, 0.7812, 0.6554], ["O", 0.1196, 0.1135, 0.4558], ["Al", 0.9797, 0.4496, 0.7017], ["Al", 0.396, 0.0812, 0.8983], ["Al", 0.9443, 0.0931, 0.7702], ["Mg", 0.1592, 0.9676, 0.7389], ["Al", 0.2623, 0.8154, 0.8852], ["Al", 0.1222, 0.422, 0.8728], ["Al", 0.6319, 0.0769, 0.936], ["Al", 0.677, 0.9125, 0.6957], ["O", 0.6991, 0.3276, 0.7024], ["O", 0.0421, 0.5076, 0.9119], ["O", 0.9542, 0.7049, 0.9307], ["O", 0.2021, 0.3242, 0.7947], ["O", 0.0105, 0.4856, 0.5034], ["O", 0.5732, 0.1972, 0.9657], ["Al", 0.3824, 0.8752, 0.5155], ["O", 0.6948, 0.7498, 0.7983], ["Al", 0.1094, 0.6385, 0.9407]]}, "structure_after_r2scan": {"lattice_angstrom": [[11.106, 0.0, 0.0], [0.0, 11.106, 0.0], [0.0, 0.0, 31.47]], "sites_fractional": [["Si", 0.0151, 0.0123, 0.4387], ["Ge", 0.231, 0.2231, 0.4443], ["Si", 0.0315, 0.5209, 0.451], ["Ge", 0.2271, 0.7454, 0.438], ["Si", 0.5275, 0.0114, 0.4395], ["Ge", 0.7227, 0.2295, 0.4335], ["Si", 0.5096, 0.5092, 0.4415], ["Ge", 0.714, 0.7319, 0.442], ["Si", 0.1195, 0.3744, 0.4033], ["Ge", 0.3798, 0.1211, 0.3994], ["Si", 0.1114, 0.8725, 0.3939], ["Ge", 0.3774, 0.6275, 0.3988], ["Si", 0.6125, 0.376, 0.3949], ["Ge", 0.8763, 0.1211, 0.3957], ["Si", 0.6185, 0.8718, 0.3941], ["Ge", 0.8779, 0.6178, 0.4056], ["Si", 0.0027, 0.2516, 0.3544], ["Ge", 0.2466, 0.9991, 0.3535], ["Si", 0.9927, 0.7428, 0.3536], ["Ge", 0.2453, 0.4976, 0.3555], ["Si", 0.496, 0.2475, 0.3524], ["Ge", 0.748, 0.9965, 0.3518], ["Si", 0.4981, 0.7471, 0.3519], ["Ge", 0.7489, 0.5003, 0.3548], ["Si", 0.1223, 0.125, 0.3088], ["Ge", 0.3778, 0.375, 0.3088], ["Si", 0.1223, 0.625, 0.3088], ["Ge", 0.3778, 0.875, 0.3088], ["Si", 0.6223, 0.125, 0.3088], ["Ge", 0.8778, 0.375, 0.3088], ["Si", 0.6223, 0.625, 0.3088], ["Ge", 0.8778, 0.875, 0.3088], ["Si", 0.0027, 0.0, 0.2647], ["Ge", 0.2472, 0.25, 0.2647], ["Si", 0.0027, 0.5, 0.2647], ["Ge", 0.2472, 0.75, 0.2647], ["Si", 0.5027, 0.0, 0.2647], ["Ge", 0.7472, 0.25, 0.2647], ["Si", 0.5027, 0.5, 0.2647], ["Ge", 0.7472, 0.75, 0.2647], ["Si", 0.1223, 0.375, 0.2206], ["Ge", 0.3778, 0.125, 0.2206], ["Si", 0.1223, 0.875, 0.2206], ["Ge", 0.3778, 0.625, 0.2206], ["Si", 0.6223, 0.375, 0.2206], ["Ge", 0.8778, 0.125, 0.2206], ["Si", 0.6223, 0.875, 0.2206], ["Ge", 0.8778, 0.625, 0.2206], ["Si", 0.0027, 0.25, 0.1765], ["Ge", 0.2472, 0.0, 0.1765], ["Si", 0.0027, 0.75, 0.1765], ["Ge", 0.2472, 0.5, 0.1765], ["Si", 0.5027, 0.25, 0.1765], ["Ge", 0.7472, 0.0, 0.1765], ["Si", 0.5027, 0.75, 0.1765], ["Ge", 0.7472, 0.5, 0.1765], ["Si", 0.1223, 0.125, 0.1323], ["Ge", 0.3778, 0.375, 0.1323], ["Si", 0.1223, 0.625, 0.1323], ["Ge", 0.3778, 0.875, 0.1323], ["Si", 0.6223, 0.125, 0.1323], ["Ge", 0.8778, 0.375, 0.1323], ["Si", 0.6223, 0.625, 0.1323], ["Ge", 0.8778, 0.875, 0.1323], ["Si", 0.0059, 0.0051, 0.0892], ["Ge", 0.246, 0.2496, 0.0865], ["Si", 0.0032, 0.502, 0.0865], ["Ge", 0.2521, 0.7483, 0.0869], ["Si", 0.5073, 0.0003, 0.0882], ["Ge", 0.7463, 0.2482, 0.086], ["Si", 0.5069, 0.5017, 0.0865], ["Ge", 0.7435, 0.745, 0.0897], ["Si", 0.1248, 0.3792, 0.0406], ["Ge", 0.3904, 0.1326, 0.0441], ["Si", 0.1332, 0.8897, 0.0458], ["Ge", 0.3877, 0.6281, 0.0409], ["Si", 0.6242, 0.3776, 0.0396], ["Ge", 0.8898, 0.1299, 0.0434], ["Si", 0.6295, 0.8727, 0.0452], ["Ge", 0.8729, 0.6295, 0.0437], ["Si", 0.988, 0.2711, 0.9977], ["Ge", 0.2798, 0.9994, 0.9959], ["Si", 0.006, 0.7637, 0.0098], ["Ge", 0.2811, 0.4778, 0.997], ["Si", 0.4896, 0.2671, 0.9972], ["Ge", 0.8003, 0.9615, 0.0048], ["Si", 0.4854, 0.7821, 0.0001], ["Ge", 0.7761, 0.4801, 0.9939], ["O", 0.088, 0.3845, 0.581], ["O", 0.8399, 0.5331, 0.6929], ["O", 0.1673, 0.7792, 0.8363], ["O", 0.3175, 0.1411, 0.8406], ["O", 0.3141, 0.8193, 0.6129], ["O", 0.9612, 0.9681, 0.4836], ["Al", 0.4283, 0.5518, 0.7225], ["Al", 0.2813, 0.1342, 0.5431], ["Mg", 0.5901, 0.6579, 0.5277], ["O", 0.2494, 0.5827, 0.7754], ["O", 0.8284, 0.6039, 0.8542], ["Al", 0.7477, 0.8584, 0.5434], ["O", 0.3872, 0.8168, 0.7946], ["O", 0.582, 0.1205, 0.6291], ["O", 0.3401, 0.6661, 0.696], ["O", 0.8857, 0.366, 0.9809], ["O", 0.4114, 0.2494, 0.5583], ["Mg", 0.0277, 0.2103, 0.5895], ["Al", 0.2416, 0.3738, 0.6939], ["O", 0.0188, 0.0739, 0.7214], ["O", 0.1427, 0.7779, 0.92], ["Al", 0.9158, 0.9336, 0.6218], ["O", 0.5023, 0.9707, 0.9202], ["O", 0.7253, 0.5189, 0.6224], ["O", 0.7207, 0.7163, 0.5689], ["Mg", 0.4493, 0.9979, 0.726], ["O", 0.0492, 0.1973, 0.9597], ["Al", 0.6935, 0.6805, 0.8475], ["O", 0.3747, 0.3496, 0.9825], ["O", 0.3241, 0.9796, 0.5484], ["Al", 0.5709, 0.4747, 0.8027], ["O", 0.4343, 0.1799, 0.6925], ["O", 0.9587, 0.6053, 0.587], ["O", 0.0104, 0.1731, 0.803], ["Mg", 0.0398, 0.9117, 0.8348], ["O", 0.0551, 0.6789, 0.6801], ["Al", 0.6257, 0.4659, 0.9001], ["O", 0.2588, 0.4738, 0.8571], ["O", 0.5957, 0.5564, 0.8508], ["Al", 0.055, 0.706, 0.6218], ["Al", 0.6537, 0.0763, 0.7754], ["Al", 0.8005, 0.2681, 0.5303], ["Al", 0.2437, 0.7344, 0.791], ["O", 0.9826, 0.0815, 0.6335], ["O", 0.123, 0.0738, 0.5572], ["O", 0.2701, 0.0801, 0.9374], ["O", 0.0082, 0.4338, 0.8264], ["Al", 0.457, 0.4822, 0.6353], ["O", 0.6039, 0.612, 0.4625], ["Al", 0.8841, 0.5664, 0.9044], ["Al", 0.5321, 0.7559, 0.7747], ["Al", 0.4558, 0.2051, 0.8201], ["O", 0.091, 0.6558, 0.9922], ["O", 0.7393, 0.9881, 0.9556], ["Al", 0.2204, 0.9489, 0.5956], ["Al", 0.3383, 0.6729, 0.5798], ["O", 0.1877, 0.6251, 0.6018], ["O", 0.8321, 0.4084, 0.5577], ["O", 0.6991, 0.3451, 0.8787], ["O", 0.4998, 0.1756, 0.8761], ["Al", 0.6244, 0.9686, 0.6148], ["O", 0.7901, 0.8203, 0.7163], ["O", 0.7105, 0.4336, 0.7802], ["O", 0.7229, 0.7954, 0.4931], ["O", 0.9238, 0.369, 0.7494], ["O", 0.5699, 0.485, 0.5468], ["O", 0.3349, 0.4963, 0.5629], ["Al", 0.5087, 0.8097, 0.9096], ["O", 0.5497, 0.8435, 0.7303], ["Al", 0.7672, 0.3122, 0.7504], ["O", 0.4265, 0.7331, 0.5381], ["O", 0.5423, 0.8707, 0.652], ["O", 0.8817, 0.7511, 0.6415], ["Al", 0.6952, 0.4656, 0.6747], ["Al", 0.8962, 0.6964, 0.7001], ["O", 0.8847, 0.9263, 0.5648], ["Al", 0.821, 0.8125, 0.7721], ["O", 0.3376, 0.9331, 0.8683], ["O", 0.2635, 0.2305, 0.4991], ["Mg", 0.876, 0.5357, 0.7979], ["O", 0.6184, 0.2057, 0.8073], ["O", 0.7791, 0.3002, 0.4784], ["O", 0.0616, 0.9918, 0.8966], ["O", 0.127, 0.242, 0.8752], ["O", 0.4474, 0.6344, 0.6206], ["O", 0.716, 0.9573, 0.8045], ["O", 0.0764, 0.8653, 0.6124], ["O", 0.5425, 0.5137, 0.6849], ["O", 0.6687, 0.2603, 0.5616], ["Al", 0.1191, 0.1276, 0.9174], ["O", 0.4622, 0.0577, 0.7865], ["Al", 0.0303, 0.3256, 0.7883], ["Al", 0.2995, 0.1177, 0.672], ["Al", 0.3401, 0.9759, 0.8133], ["O", 0.6275, 0.0559, 0.7169], ["O", 0.7504, 0.5207, 0.9352], ["Al", 0.3538, 0.5419, 0.9001], ["O", 0.1664, 0.7793, 0.7458], ["O", 0.6335, 0.9509, 0.5618], ["O", 0.1215, 0.4766, 0.7074], ["O", 0.7098, 0.0757, 0.8835], ["O", 0.6251, 0.1126, 0.4545], ["O", 0.3815, 0.7079, 0.8919], ["Al", 0.5397, 0.2245, 0.5896], ["Al", 0.8125, 0.6478, 0.605], ["O", 0.8849, 0.8705, 0.8704], ["O", 0.4445, 0.3698, 0.8081], ["O", 0.9383, 0.9243, 0.7828], ["O", 0.796, 0.1582, 0.761], ["Al", 0.1777, 0.6435, 0.716], ["O", 0.9064, 0.6755, 0.7593], ["Al", 0.6529, 0.2094, 0.8627], ["O", 0.4765, 0.9362, 0.4785], ["O", 0.5494, 0.7388, 0.9568], ["Al", 0.9755, 0.4756, 0.5535], ["O", 0.7582, 0.9525, 0.6458], ["O", 0.1843, 0.227, 0.6851], ["Al", 0.7441, 0.9343, 0.8602], ["O", 0.9369, 0.8696, 0.9778], ["O", 0.2725, 0.0851, 0.6193], ["Al", 0.2139, 0.4674, 0.5972], ["O", 0.1851, 0.0101, 0.7983], ["O", 0.2498, 0.8203, 0.4857], ["Al", 0.4331, 0.4055, 0.5318], ["Al", 0.979, 0.029, 0.5339], ["Al", 0.028, 0.1678, 0.6772], ["O", 0.1344, 0.6222, 0.4547], ["O", 0.3736, 0.8708, 0.9853], ["Al", 0.6792, 0.4193, 0.5793], ["Al", 0.982, 0.8518, 0.9178], ["Al", 0.5875, 0.184, 0.6819], ["O", 0.5535, 0.3624, 0.6206], ["O", 0.6393, 0.8092, 0.8753], ["O", 0.4372, 0.434, 0.4774], ["O", 0.4819, 0.4743, 0.9178], ["O", 0.9619, 0.3072, 0.666], ["O", 0.9136, 0.1706, 0.544], ["Al", 0.1679, 0.1661, 0.8225], ["O", 0.3039, 0.4252, 0.6441], ["O", 0.2448, 0.5398, 0.943], ["Al", 0.295, 0.4356, 0.7946], ["O", 0.5042, 0.5946, 0.7696], ["O", 0.2882, 0.9892, 0.7041], ["O", 0.3462, 0.419, 0.7328], ["Al", 0.414, 0.7662, 0.6521], ["O", 0.1197, 0.1079, 0.4489], ["Al", 0.9679, 0.4321, 0.6979], ["Al", 0.3869, 0.0681, 0.8961], ["Al", 0.9318, 0.0765, 0.7672], ["Mg", 0.1463, 0.9511, 0.737], ["Al", 0.2532, 0.8027, 0.8822], ["Al", 0.1107, 0.4086, 0.8698], ["Al", 0.6231, 0.0668, 0.9339], ["Al", 0.6667, 0.8972, 0.6926], ["O", 0.6879, 0.312, 0.699], ["O", 0.0321, 0.4969, 0.9082], ["O", 0.9432, 0.6935, 0.9276], ["O", 0.1906, 0.3091, 0.7908], ["O", 0.9988, 0.4831, 0.499], ["O", 0.5621, 0.1898, 0.9615], ["Al", 0.377, 0.868, 0.5129], ["O", 0.6852, 0.7332, 0.7951], ["Al", 0.0989, 0.6279, 0.9379]]}, "definitions": "The barrier for holes is the channel's valence edge less the insulator's, and that for electrons is the insulator's conduction edge less the channel's. By our own rule, the glass's valence edge passes over one filled level for every 20 anions, which in oxides usually puts it 0.2 to 0.7 eV under the highest, and with nitrogen can put it further. Its conduction edge passes over up to as many empty levels that are spread over fewer than ten atoms.", "run_times": ["r²SCAN and HSE06 on the channel's crystal in our DFT code (8 atoms): 40 s on 16 vCPUs (AMD EPYC).", "melt, quench and vibrations of the glass with PET-MAD, 6 runs (125 atoms): 3,907 to 4,171 s each on 4 vCPUs (AMD EPYC).", "r²SCAN relaxation of the glass in our DFT code, 6 runs (125 atoms): 93 to 195 s each on 16 vCPUs (AMD EPYC).", "levels of the glass in our DFT code, once with HSE06 and twice with dielectric-dependent PBE0, 6 runs (125 atoms): 194 to 330 s each on 16 vCPUs (AMD EPYC).", "melt and quench of the insulator on the channel with PET-MAD, 10 runs (251 atoms): 583 to 1,662 s each on 16 vCPUs (AMD EPYC, Intel Xeon).", "r²SCAN relaxation of the stack in our DFT code, 10 runs (251 atoms): 136 to 243 s each on 16 vCPUs (AMD EPYC, Intel Xeon)."]}